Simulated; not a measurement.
{"formula": "Cr2SiO4", "space_group": "Fddd", "property": "surface energy and band edges", "of": {"face": "(0 1 0)", "termination": "CrO2, with Si at 1.02 Å beneath it as cut"}, "method": {"name": "r²SCAN+U (U = 1 eV on Cr) on a slab, with HSE06 for the band edges that are marked so", "program": "dft", "known_error": "Magnets with a gap are untested, and on ten faces of other crystals ionisation energies were on average 0.8 eV too low in r²SCAN and 0.4 eV off in HSE06, and up to 1.7 and 1.1 too low. No slab in those tests had a U."}, "notes": ["The slab was started in the crystal's magnetic order, and no other was tried at the face.", "The band edges are the crystal's own, and leave out the face's states in the gap.", "The moments are sizes, for each element's outermost atoms, however deep those lie. Each is within a sphere whose radius is about 0.4 of its atom's shortest bond, so a change in that bond at the face changes the value by that alone.", "The cut breaks 12.6 Cr–O (2.10 Å) bonds per nm², besides 12.6 Cr–O (2.77 Å) contacts, for the two new faces together.", "The slab is bare and stoichiometric. A learned potential (PET-OMat) chose its cut and starting positions, from which r²SCAN+U relaxed it, with its middle held. A reconstruction may have been missed.", "The remaining notes are on the crystal's structure and ground state.", "In our tests on oxides, the gap in r²SCAN with a U missed measured ones by 0.5 eV on average, and was about as often too wide as too narrow.", "r²SCAN+U can choose the wrong magnetic order, or give one to a crystal that really has none."], "caution": "Some of these results are doubtful; see the notes after them.", "structure": {"origin_choice": 2, "cell": {"a": 5.686, "b": 9.687, "c": 11.179}, "sites": [["Cr", "16f", 0.125, 0.4827, 0.125], ["Si", "8a", 0.125, 0.125, 0.125], ["O", "32h", 0.0434, 0.2706, 0.4509]], "relaxed_in": "r²SCAN+U (U = 1 eV on Cr)", "starting_structure": "a measured one from the Crystallography Open Database", "slab": {"atoms": 70, "thickness_A": 24.2, "surface_cell": {"a": 5.69, "b": 6.27, "gamma": 117.0}}}, "values": {"surface_energy_J_per_m2": 0.96, "ionisation_energy_eV": 6.03, "electron_affinity_eV": 3.33, "ionisation_energy_hse06_eV": 6.73, "electron_affinity_hse06_eV": 2.79, "gap_at_face_eV": 1.75, "filled_surface_states_above_valence_top_eV": 0.59, "empty_surface_states_below_conduction_bottom_eV": 0.36, "tensile_surface_stress_averaged_over_directions_N_per_m": -0.2, "outer_atoms_move_out_from_slab_middle_A": {"Cr": -0.47, "O": -0.13}, "moment_within_spheres_of_topmost_atoms_μB": {"Cr": 2.88}, "their_moment_within_spheres_in_the_crystal_μB": {"Cr": 2.99}}, "ground_state": {"method": "r²SCAN+U", "program": "dft", "energy_above_hull_meV_per_atom": 90, "magnetic_order": "antiferromagnetic"}, "notes_on_the_results": {"notes": ["In HSE06 the crystal and the slab may have their open shells in different states, so its band edges are less sure.", "In the slab's middle, the orbitals that have a U started from the crystal's own filling. Near its faces they went on from a thinner slab's, which had started from that too. The free atoms were slightly shaken. Some or all of the outer Cr ions ended in another filling than the crystal's. The outer ions' other fillings weren't searched, and one may lie lower.", "The remaining notes are on the crystal's structure and ground state.", "The lowest calculated mixture of competing phases rests on the fitted energy of Cr, with which that metal's compounds are usually off by 0.1 eV for each of its atoms, and seldom by over 0.3. Alloys and other metal-rich compounds of Cr are left out in r²SCAN+U, and one of them might lower the mixture."]}, "run_times": {"this_property": ["The learned potential PET-OMat, first guess at the structure, which DFT may not use (14 atoms): 14 s on 4 vCPUs (AMD EPYC).", "The learned potential PET-OMat, screening and relaxations of candidate slabs, 4 runs: from 55 s (at most 96 atoms, 1 face) to 5.0 min (at most 96 atoms, 12 faces) on 16 vCPUs (Intel Xeon), summing to 12 min.", "r²SCAN+U relaxation in a fixed cell, 9 runs (spin-polarised): from 17 s (14 atoms, 80 k-points, 5 steps) to 1.8 min (70 atoms, 9 k-points, cell with vacuum, 6 steps) on 16 vCPUs (AMD EPYC), summing to 8.1 min.", "r²SCAN+U single point, 3 runs (14 atoms, spin-polarised): from 19 s (80 k-points) to 29 s (96 k-points) on 4 vCPUs (AMD EPYC), summing to 68 s.", "r²SCAN+U single point, 9 runs (spin-polarised, cell with vacuum): from 13 s (28 atoms, 9 k-points) to 2.6 min (70 atoms, 16 k-points) on 16 vCPUs, summing to 7.3 min.", "r²SCAN+U single point with band energies, 3 runs (16 k-points, spin-polarised, cell with vacuum): from 97 s (42 atoms, bands at 38 k-points) to 2.9 min (70 atoms, bands at 29 k-points) on 16 vCPUs (AMD EPYC), summing to 7.3 min.", "r²SCAN+U single point with band energies (14 atoms, 45 k-points, bands at 1 k-point, spin-polarised): 11 s on 4 vCPUs (AMD EPYC).", "HSE06 single point with band energies (14 atoms, 45 k-points, bands at 2 k-points, spin-polarised): 26 s on 16 vCPUs (AMD EPYC).", "HSE06 single point, 3 runs (spin-polarised, cell with vacuum): from 12 min (28 atoms, 9 k-points) to 29 min (42 atoms, 6 k-points) on 16 vCPUs (AMD EPYC), summing to 63 min.", "Together these used 26 vCPU-hours.", "These runs were for 3 cuts of its faces together."]}}